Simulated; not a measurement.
{"guest": "B", "face": "Nb(110)", "about": "B on the face and between the atoms under it. That bears on whether it gathers at the face of a growing film of Nb, or is buried in it.", "coverage": "1 B atom in the cell, or 1.6 on each nm²", "method": "Plane-wave PAW DFT in VASP 6.6.1, with its usual datasets at 450 eV. rev-vdW-DF2 made the structures, from the proposals of the learned potential PET-MAD. RPBE, BEEF-vdW and r²SCAN+rVV10 are single points on those, with all lengths scaled to each one's own lattice. The face is an ideal one, in a small cell with no other defect, and energies are electronic unless they say otherwise. The slab is Nb48, 11.6 Å thick with its lowest 16 atoms held, in a cell of 0.61 nm² by 25.1 Å. Its k-mesh is 3×3 for structures and 4×4 shifted for energies, which are extrapolated from a Gaussian smearing of 0.2 eV, and have a dipole correction. The slab's runs have no spin, and each state was tested for a magnet from one start in rev-vdW-DF2. Against rev-vdW-DF2's, lengths are +1.2% in RPBE, +0.8% in BEEF-vdW, +0.1% in r²SCAN+rVV10. A depth is measured from the surface that a ball of radius 4 Å traces as it rolls over the film's nuclei. An atom is on the face where that is negative, shallow down to 2.15 Å, and deep from there to 4.3 Å.", "search": "PET-MAD relaxed 55 starts of the atom, on the face and under it, and found 5 minima that leave the other atoms on their sites. DFT relaxed the lowest few of each zone, and also started in up to three shallow holes where PET-MAD has no minimum. A zone's state is the lowest that ended there. Any structure in which whole planes of the film had slid was set aside, even if lower, since these values are for the unfaulted film. PET-MAD then tried 8 bands between near minima, and 48 pushes of the atom. A top is the highest saddle that DFT converged on the lowest route that was found between two states, and was followed down on both sides. A route may begin at any site on the face whose depth is less than −0.8 Å, since moves along the face are taken to be easier. A lower state or route may exist, and a hop this near the face needn't have the bulk's barrier. Last, as a test, each buried state with a film atom over 0.6 Å off its clean site was shaken at random, by about 0.08 Å an atom, and relaxed again. One such shake can miss an unstable state.", "known_errors": ["Our check against measurements, mostly quoted ones, had only lone atoms in pure metals, with no halogen and only two on a lattice site. It added the interstitials' zero-point energies. For the deepest H's energy against the enthalpy of solution in the bulk, in 14 cases (H), rev-vdW-DF2 was off by a mean 0.11 eV (24% of their mean size), and by 21% in the changes between them, which met our mark. The first figure is 42% in RPBE, 52% in BEEF-vdW and 23% in r²SCAN+rVV10. For the face's state against the deepest, beside the enthalpy of segregation, in 15 cases (C, S, Si and H), rev-vdW-DF2 was off by a mean 0.29 eV (23% of their mean size), and by 56% in the changes between them, which missed our mark. The first figure is 25% in RPBE, 25% in BEEF-vdW and 30% in r²SCAN+rVV10. Those on a lattice site were off by 0.70 eV (50%) and 0.75 eV (79%), against measurements that we had marked beforehand as weak.", "For the barriers against measured ones, most of which are of diffusion in the bulk and were set beside the inner hop's, in 15 cases (C, H, N and O), rev-vdW-DF2 was off by a mean 0.24 eV (18% of their mean size), and by 34% in the changes between them, which missed our mark. The first figure is 17% in RPBE, 19% in BEEF-vdW and 19% in r²SCAN+rVV10.", "In random samples, the differences between a case's states and tops moved by a mean 0.01 eV (1% of their mean size) and at most 0.10 eV, in 174 cases, with two more k-points each way in rev-vdW-DF2. Lone atoms' formation energies then moved by a mean 0.01 eV (1% of their mean size) and at most 0.14 eV, in 171 cases. The Bader charges' grid wasn't tested.", "Our DFT code, a second code with its own datasets, differed on the energies between states and tops by a mean 0.02 eV (1% of their mean size) and at most 0.14 eV, in 122 cases, and in r²SCAN+rVV10 by a mean 0.02 eV (1% of their mean size) and at most 0.15 eV, in 122 cases. It didn't repeat the formation energies.", "On lattice sites, a larger slab moved those differences in rev-vdW-DF2 by a mean 0.11 eV (13% of their mean size) and at most 0.53 eV, in 18 cases, and the formation energies by a mean 0.09 eV (5% of their mean size) and at most 0.59 eV, in 20 cases.", "Between the atoms, a larger slab moved those differences in rev-vdW-DF2 by a mean 0.08 eV (4% of their mean size) and at most 0.37 eV, in 9 cases, and the formation energies by a mean 0.05 eV (4% of their mean size) and at most 0.20 eV, in 9 cases.", "With three times the starts, on the same potential, 1 of 119 states and 1 of 15 tops were new or over 0.05 eV lower."], "states": {"on the face": {"formation_energy_eV": {"from": "BH3 less 3/2 H2, in the gas", "rev-vdW-DF2": -0.83, "RPBE": -0.73, "BEEF-vdW": -0.69, "r²SCAN+rVV10": -0.94, "range": "0.25 eV, 31% of their mean size", "signs": "agree"}, "in_rev-vdW-DF2": {"depth_Å": -0.98, "height_over_the_clean_face's_outermost_atoms_Å": 0.46, "nearest_neighbours_Å": {"Nb": [2.12, 2.12, 2.3, 2.3]}, "bader_charge_e": -1.17, "largest_move_of_a_film_atom_Å": 0.44, "strain_energy_of_the_film_without_its_guests_on_the_structures_mesh_eV": 0.81, "wavenumbers_cm-1": "235 477 729", "it_and_its_neighbours_Å": "B 0.00 0.00 0.46; Nb 1.70 -1.20 0.05; Nb -1.70 1.20 0.05; Nb -1.30 -1.84 0.04; Nb 1.30 1.84 0.04"}}, "shallow": {"formation_energy_eV": {"from": "BH3 less 3/2 H2, in the gas", "rev-vdW-DF2": -1.14, "RPBE": -0.98, "BEEF-vdW": -0.99, "r²SCAN+rVV10": -1.24, "range": "0.26 eV, 24% of their mean size", "signs": "agree"}, "energy_over_that_on_the_face_eV": {"rev-vdW-DF2": -0.31, "RPBE": -0.25, "BEEF-vdW": -0.3, "r²SCAN+rVV10": -0.3, "range": "0.06 eV, 21% of their mean size", "signs": "agree"}, "in_rev-vdW-DF2": {"depth_Å": 0.67, "height_over_the_clean_face's_outermost_atoms_Å": -0.87, "nearest_neighbours_Å": {"Nb": [2.1, 2.18, 2.25, 2.25, 2.29, 2.29]}, "bader_charge_e": -1.34, "largest_move_of_a_film_atom_Å": 0.77, "strain_energy_of_the_film_without_its_guests_on_the_structures_mesh_eV": 1.2, "wavenumbers_cm-1": "525 533 716", "it_and_its_neighbours_Å": "B 0.00 0.00 -0.87; Nb 0.88 1.24 0.59; Nb -0.86 -1.21 -2.46; Nb 0.56 -1.99 0.02; Nb -2.07 -0.13 0.02; Nb 1.91 -0.05 -2.14; Nb -0.68 1.79 -2.13"}}, "deep": {"formation_energy_eV": {"from": "BH3 less 3/2 H2, in the gas", "rev-vdW-DF2": -0.92, "RPBE": -0.76, "BEEF-vdW": -0.77, "r²SCAN+rVV10": -0.99, "range": "0.23 eV, 27% of their mean size", "signs": "agree"}, "energy_over_that_on_the_face_eV": {"rev-vdW-DF2": -0.09, "RPBE": -0.03, "BEEF-vdW": -0.08, "r²SCAN+rVV10": -0.05, "range": "0.06 eV, of values near zero", "signs": "too near zero to tell"}, "in_rev-vdW-DF2": {"depth_Å": 3.16, "height_over_the_clean_face's_outermost_atoms_Å": -3.35, "nearest_neighbours_Å": {"Nb": [2.12, 2.13, 2.27, 2.27, 2.28, 2.28]}, "bader_charge_e": -1.38, "largest_move_of_a_film_atom_Å": 0.57, "strain_energy_of_the_film_without_its_guests_on_the_structures_mesh_eV": 1.27, "wavenumbers_cm-1": "525 531 747", "it_and_its_neighbours_Å": "B 0.00 0.00 -3.35; Nb -0.87 -1.23 -4.84; Nb 0.85 1.20 -1.82; Nb -0.65 1.85 -4.48; Nb 1.97 0.00 -4.48; Nb -1.95 0.03 -2.16; Nb 0.68 -1.83 -2.16"}}}, "barriers": {"rates": "By transition-state theory for one atom, at kT/h over the highest in free energy of the top and the two states, with no tunnelling or count of equivalent paths. Only that atom vibrates, harmonically and as in rev-vdW-DF2, with modes under 50 cm⁻¹ raised to that. At a top it has the two modes across its own motion.", "°C": [200, 300, 400], "from the face to the shallow state": {"route": "PET-MAD's route has 1 saddle. DFT tried the tops of 2 routes.", "inward": {"barrier_eV": {"rev-vdW-DF2": 0.64, "RPBE": 0.68, "BEEF-vdW": 0.67, "r²SCAN+rVV10": 0.65, "range": "0.04 eV, 6% of their mean size"}, "rev-vdW-DF2_zero_point_change_to_the_top_eV": -0.02, "rev-vdW-DF2_prefactor_at_300_°C_per_s": "5.4e+12", "log10_rate_constant_per_s": {"rev-vdW-DF2": [6.1, 7.3, 8.1], "RPBE": [5.7, 6.9, 7.8], "BEEF-vdW": [5.8, 7.1, 7.9], "r²SCAN+rVV10": [6.0, 7.2, 8.0], "range": [0.4, 0.4, 0.3]}}, "outward": {"barrier_eV": {"rev-vdW-DF2": 0.95, "RPBE": 0.93, "BEEF-vdW": 0.96, "r²SCAN+rVV10": 0.95, "range": "0.03 eV, 3% of their mean size"}, "rev-vdW-DF2_zero_point_change_to_the_top_eV": -0.04, "rev-vdW-DF2_prefactor_at_300_°C_per_s": "9.4e+12", "log10_rate_constant_per_s": {"rev-vdW-DF2": [3.2, 5.0, 6.2], "RPBE": [3.4, 5.1, 6.3], "BEEF-vdW": [3.1, 4.8, 6.1], "r²SCAN+rVV10": [3.2, 4.9, 6.2], "range": [0.3, 0.3, 0.2]}}, "top_in_rev-vdW-DF2": {"depth_Å": -0.15, "height_over_the_clean_face's_outermost_atoms_Å": -0.29, "nearest_neighbours_Å": {"Nb": [2.14, 2.14, 2.17, 2.21]}, "bader_charge_e": -1.15, "largest_move_of_a_film_atom_Å": 0.45, "strain_energy_of_the_film_without_its_guests_on_the_structures_mesh_eV": 1.13, "wavenumbers_cm-1": "521 612", "it_and_its_neighbours_Å": "B 0.00 0.00 -0.29; Nb 1.22 -1.71 0.12; Nb -2.02 0.58 0.11; Nb 1.21 1.72 0.22; Nb -0.39 -0.55 -2.39"}, "minima_on_its_two_sides_in_rev-vdW-DF2": {"outer": {"is": "on the face", "depth_Å": -1.01, "eV_against_the_top_on_the_structures_mesh": -0.65}, "inner": {"is": "shallow", "depth_Å": 0.65, "eV_against_the_top_on_the_structures_mesh": -0.96}}}, "from the shallow state to the deep state": {"route": "PET-MAD's route has 2 saddles, of which DFT tried the highest 2.", "inward": {"barrier_eV": {"rev-vdW-DF2": 1.38, "RPBE": 1.35, "BEEF-vdW": 1.36, "r²SCAN+rVV10": 1.43, "range": "0.08 eV, 6% of their mean size"}, "rev-vdW-DF2_zero_point_change_to_the_top_eV": -0.03, "rev-vdW-DF2_prefactor_at_300_°C_per_s": "8.3e+12", "log10_rate_constant_per_s": {"rev-vdW-DF2": [-1.5, 1.0, 2.8], "RPBE": [-1.2, 1.3, 3.0], "BEEF-vdW": [-1.3, 1.2, 3.0], "r²SCAN+rVV10": [-2.1, 0.6, 2.4], "range": [0.9, 0.7, 0.6]}}, "outward": {"barrier_eV": {"rev-vdW-DF2": 1.16, "RPBE": 1.14, "BEEF-vdW": 1.14, "r²SCAN+rVV10": 1.18, "range": "0.04 eV, 3% of their mean size"}, "rev-vdW-DF2_zero_point_change_to_the_top_eV": -0.03, "rev-vdW-DF2_prefactor_at_300_°C_per_s": "8.4e+12", "log10_rate_constant_per_s": {"rev-vdW-DF2": [0.8, 3.0, 4.5], "RPBE": [1.1, 3.2, 4.7], "BEEF-vdW": [1.1, 3.2, 4.7], "r²SCAN+rVV10": [0.6, 2.8, 4.3], "range": [0.5, 0.4, 0.4]}}, "top_in_rev-vdW-DF2": {"depth_Å": 2.52, "height_over_the_clean_face's_outermost_atoms_Å": -2.8, "nearest_neighbours_Å": {"Nb": [2.13, 2.13, 2.14, 2.16]}, "bader_charge_e": -1.25, "largest_move_of_a_film_atom_Å": 0.4, "strain_energy_of_the_film_without_its_guests_on_the_structures_mesh_eV": 1.62, "wavenumbers_cm-1": "638 669", "it_and_its_neighbours_Å": "B 0.00 0.00 -2.80; Nb 1.30 -1.55 -2.15; Nb -1.90 0.71 -2.15; Nb -0.43 -0.61 -4.80; Nb 1.16 1.64 -2.02"}, "minima_on_its_two_sides_in_rev-vdW-DF2": {"outer": {"is": "shallow", "depth_Å": 2.14, "eV_against_the_top_on_the_structures_mesh": -0.73}, "inner": {"is": "deep", "depth_Å": 3.16, "eV_against_the_top_on_the_structures_mesh": -1.15}}}}, "run_times": ["rev-vdW-DF2 single points on a crystal at several volumes in VASP (1 atoms): 382 s on 16 vCPUs (AMD EPYC).", "RPBE single points on a crystal at several volumes in VASP (1 atoms): 25 s on 16 vCPUs (Intel Xeon).", "BEEF-vdW single points on a crystal at several volumes in VASP (1 atoms): 380 s on 16 vCPUs (AMD EPYC).", "r²SCAN+rVV10 single points on a crystal at several volumes in VASP (1 atoms): 96 s on 16 vCPUs (AMD EPYC).", "a search with the learned potential PET-MAD, 6 runs (48 to 49 atoms): 16 to 440 s each on 16 vCPUs (AMD EPYC, Intel Xeon).", "rev-vdW-DF2 relaxation of a slab in VASP, with the learned potential PET-MAD choosing the steps, 8 runs (48 to 49 atoms): 936 to 2,658 s each on 16 vCPUs (AMD EPYC).", "rev-vdW-DF2 single point on a slab in VASP, with Bader's charges by critic2, 6 runs (48 to 49 atoms): 555 to 1,199 s each on 16 vCPUs (AMD EPYC, Intel Xeon).", "RPBE, BEEF-vdW and r²SCAN+rVV10 single points on a slab in VASP, 6 runs (48 to 49 atoms): 3,400 to 4,521 s each on 16 vCPUs (AMD EPYC, Intel Xeon).", "rev-vdW-DF2 test for spin in VASP (48 atoms): 1,740 s on 16 vCPUs (AMD EPYC).", "rev-vdW-DF2 test for spin, force constants of a guest, and single point without it in VASP, 5 runs (49 atoms): 2,562 to 5,474 s each on 16 vCPUs (AMD EPYC, Intel Xeon).", "rev-vdW-DF2 search for a saddle in VASP, with the learned potential PET-MAD choosing the steps, 4 runs (49 atoms): 2,463 to 7,423 s each on 16 vCPUs (AMD EPYC, Intel Xeon).", "rev-vdW-DF2 relaxations from a saddle's two sides in VASP, with the learned potential PET-MAD choosing the steps, 2 runs (49 atoms): 4,730 to 8,192 s each on 16 vCPUs (AMD EPYC).", "rev-vdW-DF2 relaxation of a molecule, and its single points in four functionals, in VASP, 2 runs (2 to 4 atoms): 132 to 462 s each on 16 vCPUs (AMD EPYC)."]}